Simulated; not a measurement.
{"formula": "Ca3Pt8Ge", "space_group": "R3m", "property": "optical response and colour of a metal", "method": {"name": "r²SCAN", "program": "dft", "known_error": "In our tests on 21 metals, its reflectance near 633 nm missed the measured one by 4 percentage points in the median, but by 19 to 28 in copper, TiN and AuAl₂, and in an earlier test by 38 in VN."}, "notes": ["The spectrum is that of independent particles, without local fields or spin–orbit coupling. The free electrons' damping isn't calculated, but taken as 0.1 eV. The transitions between bands are smeared by 0.1 eV, and their lifetimes, which would smooth peaks and dips, are left out.", "A reflectance is a flat surface's at normal incidence, and the colour is that of its mirror reflection in daylight. They and ε are means over polarisations. The film is free-standing and has that mean ε, and the sunlight is AM1.5G. The sphere is far smaller than the wavelength, and a value for a range is a mean over photon energy. The dip is the lowest clear local minimum from 390 to 750 nm, and its place is only rough.", "The lowest plasmon is taken as the first energy at which ε₁ rises through zero with an ε₂ under 2, or under 5 if that zero is sharp."], "structure": {"cell": {"a": 5.413, "c": 26.495}, "sites": [["Ca", "3a", 0, 0, 0], ["Ca", "3a", 0, 0, 0.1321], ["Ca", "3a", 0, 0, 0.5208], ["Pt", "3a", 0, 0, 0.317], ["Pt", "3a", 0, 0, 0.8195], ["Pt", "9b", 0.164, 0.836, 0.4035], ["Pt", "9b", 0.1671, 0.8329, 0.9015], ["Ge", "3a", 0, 0, 0.6626]], "relaxed_in": "r²SCAN", "starting_structure": "a calculated one from the Alexandria database"}, "values": {"unscreened_plasma_energy_of_free_electrons_eV": 3.66, "least_unscreened_plasma_energy_over_polarisations_eV": 3.55, "polarisation_of_plasmon_and_onset": "none, as they are those of the mean ε", "lowest_plasmon_eV": null, "interband_onset_eV": null, "reflectance_percent": {"450 nm": 54, "550 nm": 56, "633 nm": 57, "650 nm": 57}, "permittivity_at_633_nm": {"ε1": -0.08, "ε2": 25}, "dip_in_reflectance": {"wavelength_nm": 740, "reflectance_percent": 53}, "interband_ε2": {"0.5 eV": 75, "0.75 eV": 44, "1 eV": 30, "1.25 eV": 23, "1.5 eV": 21, "2 eV": 24, "3 eV": 13, "5 eV": 6.3}, "plasmonic_quality_−ε1/ε2_at_633_nm": 0.0, "colour_CIELAB": {"L*": 80, "a*": 0, "b*": 2, "C*": 2}, "sunlight_absorbed_by_an_opaque_piece_percent": 41, "daylight_through_a_10_nm_film_percent": 21, "width_of_hyperbolic_range_eV": 0.0, "absorption_of_a_small_sphere_in_water_um2_per_um3": {"400 to 700 nm": 15, "700 to 1350 nm": 5.8}, "mean_interband_ε2_from_800_to_2500_nm": 35}, "ground_state": {"method": "r²SCAN", "program": "dft", "energy_above_hull_meV_per_atom": 76, "magnetic_order": "none"}, "notes_on_the_results": {"notes": ["The free electrons' plasma energy is 3.66 eV (3.7 across c and 3.5 along c). The mean ε₁ first rises through zero at 1.46 eV, but with an ε₂ of 21 that is too damped to count as a plasmon. The mean ε has no plasmon up to 24 eV.", "The mean ε₂ of the transitions between bands is already over 1 at 0.3 eV, the lowest energy that is looked at, so no onset is given.", "At 633 nm, by axis, ε is −1.7 + 24i across c and 3.2 + 26i along c. Depending on the polarisation, it reflects 58% across c and 56% along c, a contrast of 2 points.", "The absorption of a small sphere of it in water has no strong, clear peak between 0.5 and 5 eV, but rises to 77 μm² per μm³ by 5 eV. The sphere's plasmon needs ε₁ near −3.5 and a small ε₂.", "From 1.28 eV to 1.54 eV, ε₁ is negative for one polarisation and positive for another, and that is the widest of several such stretches. But to count as hyperbolic it has to be larger in size than ε₂ in both, and no such range is 0.05 eV wide. Within that stretch it comes nearest at 1.41 eV, where ε is −2.9 + 22i across c and 2.6 + 21i along c."]}, "run_times": {"this_property": ["r²SCAN single point with independent-particle optics (12 atoms, 256 k-points, 217 bands, k·p interpolation between the k-points): 3.9 min on 4 vCPUs (Intel Xeon)."]}}